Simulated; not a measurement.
{"formula": "In2AsP", "space_group": "R3m", "property": "Seebeck coefficient against doping and temperature", "of": {"carriers": "holes"}, "method": {"name": "Boltzmann equation at a constant relaxation time, on r²SCAN's bands with spin–orbit coupling and without rVV10", "program": "The DFT code and BoltzTraP2 26.3.1", "known_error": "In our tests on 18 doped crystals with gaps under 1 eV in r²SCAN, it missed 76 measured coefficients by 24 μV/K in the median, and nine in ten by under 100."}, "notes": ["BoltzTraP2 interpolated the bands from 191 k-points that symmetry leaves distinct, and misses further points near the edges by about 1 meV.", "Each mass is that of one parabolic band with as many holes and the same conductivity or Seebeck coefficient. Those are of the holes alone, and count the undoped crystal's own among them.", "The values without an axis are for grains of all orientations side by side.", "While one sign of carrier conducts, the coefficient depends on how the relaxation time changes with energy, and not on its length. The second set of values has scattering in proportion to the density of states, which in doped crystals missed measurements by more, nearly always falling short, and sometimes had the wrong sign.", "Doping only moves the Fermi level in the static crystal's bands, which is crude at 10²¹ per cm³. Phonon drag and polarons are left out, and whether the crystal can be so doped or so heated isn't calculated."], "caution": "Some of these results are doubtful; see the notes after them.", "structure": {"cell": {"a": 4.23, "c": 20.728}, "sites": [["In", "3a", 0, 0, 0], ["In", "3a", 0, 0, 0.4955], ["As", "3a", 0, 0, 0.6224], ["P", "3a", 0, 0, 0.1231]], "relaxed_in": "r²SCAN+rVV10", "starting_structure": "a calculated one from the Alexandria database"}, "values": {"net_doping_per_cm3": [1e+18, 1e+19, 1e+20, 1e+21], "seebeck_coefficient_microvolt_per_K": {"300 K": [405, 231, 109, 43], "600 K": [518, 363, 195, 79], "900 K": [-7, 414, 257, 110]}, "seebeck_coefficient_with_scattering_by_density_of_states_microvolt_per_K": {"300 K": [277, 113, 48, 23], "600 K": [-158, 222, 100, 41], "900 K": [-283, -162, 138, 59]}, "seebeck_coefficient_by_axis_microvolt_per_K": {"a": {"300 K": [397, 224, 105, 42], "600 K": [516, 355, 189, 77], "900 K": [23, 410, 251, 107]}, "c": {"300 K": [458, 273, 124, 46], "600 K": [527, 397, 218, 85], "900 K": [-85, 426, 278, 118]}}, "conductivity_over_relaxation_time_1e18_per_ohm_m_s": {"300 K": [0.069, 0.62, 5.2, 46], "600 K": [0.056, 0.54, 5.0, 45], "900 K": [0.17, 0.51, 4.8, 44]}, "conductivity_over_relaxation_time_by_axis_1e18_per_ohm_m_s": {"a": {"300 K": [0.09, 0.8, 6.3, 50], "600 K": [0.068, 0.65, 5.9, 50], "900 K": [0.19, 0.6, 5.5, 48]}, "c": {"300 K": [0.027, 0.28, 3.1, 36], "600 K": [0.032, 0.3, 3.2, 35], "900 K": [0.15, 0.34, 3.3, 34]}}, "undoped_seebeck_coefficient_microvolt_per_K": {"300 K": -610, "600 K": -304, "900 K": -195}, "undoped_seebeck_coefficient_with_scattering_by_density_of_states_microvolt_per_K": {"300 K": -758, "600 K": -362, "900 K": -230}, "undoped_seebeck_coefficient_by_axis_microvolt_per_K": {"a": {"300 K": -559, "600 K": -282, "900 K": -180}, "c": {"300 K": -734, "600 K": -354, "900 K": -228}}, "undoped_conductivity_over_relaxation_time_1e18_per_ohm_m_s": {"300 K": 0.00012, "600 K": 0.031, "900 K": 0.25}, "undoped_conductivity_over_relaxation_time_by_axis_1e18_per_ohm_m_s": {"a": {"300 K": 0.00012, "600 K": 0.033, "900 K": 0.26}, "c": {"300 K": 0.0001, "600 K": 0.028, "900 K": 0.23}}, "undoped_carriers_of_each_sign_per_cm3": {"300 K": 190000000000000.0, "600 K": 6.1e+16, "900 K": 6e+17}, "fermi_level_below_the_valence_band_top_eV": {"300 K": [-0.05, 0.02, 0.12, 0.36], "600 K": [-0.18, -0.06, 0.09, 0.35], "900 K": [-0.32, -0.16, 0.04, 0.33]}, "conductivity_mass_in_electron_masses": {"300 K": [0.41, 0.45, 0.54, 0.62], "600 K": [0.52, 0.53, 0.56, 0.63], "900 K": [0.57, 0.57, 0.59, 0.65]}, "seebeck_mass_in_electron_masses": {"300 K": [0.5, 0.58, 0.86, 1.4], "600 K": [0.82, 0.84, 0.99, 1.4], "900 K": [1.0, 1.0, 1.1, 1.3]}, "highest_power_factor_over_relaxation_time_1e10_W_per_m_K2_s": {"300 K": 8.8, "600 K": 29, "900 K": 53}, "doping_at_that_power_factor_per_cm3": {"300 K": 8e+20, "600 K": 7e+20, "900 K": 8e+20}, "seebeck_coefficient_at_that_power_factor_microvolt_per_K": {"300 K": 49, "600 K": 93, "900 K": 121}, "with_a_coefficient_of_at_least_100_microvolt_per_K": {"highest_power_factor_over_relaxation_time_1e10_W_per_m_K2_s": {"300 K": 6.3, "600 K": 29}, "doping_at_that_power_factor_per_cm3": {"300 K": 1e+20, "600 K": 6e+20}, "seebeck_coefficient_at_that_power_factor_microvolt_per_K": {"300 K": 101, "600 K": 101}}, "gap_of_these_bands_eV": 0.46}, "ground_state": {"method": "r²SCAN+rVV10", "program": "dft", "energy_above_hull_meV_per_atom": 6, "magnetic_order": "none"}, "notes_on_the_results": {"notes": ["The undoped crystal's own electrons and holes change the coefficient by 10 μV/K or more up to 10¹⁸ per cm³ at 600 K and up to 10¹⁹ at 900 K, and the second set's often at heavier doping and lower temperature too. Those values, of which some even have their sign reversed, hang on the gap, and on giving electrons and holes the same relaxation time. r²SCAN usually makes a gap too narrow. HSE06 gives these bands a gap of 0.74 eV.", "The bands have a gap of 0.46 eV, against a gap of 0.54 eV without spin–orbit coupling.", "Within 0.3 eV of their top, the valence bands have maxima at Γ (one valley), at Γ (one valley, 0.07 eV lower) and at Γ (one valley, 0.29 eV lower).", "The undoped values hang on the gap, and the coefficient above all on the assumption that electrons and holes have the same relaxation time. At 300 and 600 K they hold only for a perfect crystal, since a real one's defects can outnumber so few carriers.", "The highest power factor is sought among the dopings of 10¹⁷ to 10²¹ per cm³ that give the coefficient the carriers' own sign, and leave the Fermi level within 0.5 eV of the gap. At 300 and 600 K its coefficient is under 100 μV/K in size, so the carriers' own conduction of heat would leave a poor thermoelectric.", "The remaining notes are on the crystal's structure and ground state.", "At its size, the gap in r²SCAN+rVV10 is typically 20 to 40% too narrow, by our tests, and can be under half the real one."]}, "run_times": {"this_property": ["r²SCAN single point, 2 runs (4 atoms): 6 s (108 k-points) and 7 s (392 k-points) on 4 vCPUs (AMD EPYC).", "r²SCAN single point with band energies, 4 runs (4 atoms, 242 k-points): from 6 s (bands at 19 k-points) to 13 s (bands at 150 k-points) on 4 vCPUs (AMD EPYC), summing to 31 s.", "r²SCAN+SOC single point with band energies, 2 runs (4 atoms, 196 k-points): 14 s (bands at 18 k-points) and 19 s (bands at 48 k-points) on 4 vCPUs (AMD EPYC).", "r²SCAN+SOC single point with band energies, 2 runs (4 atoms, 196 k-points): 6 s (bands at 68 k-points) and 7 s (bands at 85 k-points) on 16 vCPUs (AMD EPYC).", "BoltzTraP2, band interpolation and Boltzmann transport (4 atoms, 12 bands, 191 irreducible k-points): 23 s on 4 vCPUs (AMD EPYC).", "BoltzTraP2, band interpolation and search for valleys (4 atoms, 12 bands, 191 irreducible k-points): 22 s on 4 vCPUs (AMD EPYC).", "Together these used 12 vCPU-minutes."]}}